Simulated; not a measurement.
{"formula": "Ba4YFe3O12", "space_group": "P-1", "property": "band gap", "method": {"name": "HSE06, without phonons or spin–orbit coupling", "program": "dft", "known_error": "In our tests on 44 magnetic insulators of 3d metals, HSE06 missed the measured gap, mostly an edge of absorption, by 0.7 eV on average, and was usually too wide."}, "notes": ["Whether the gap is direct is judged in the zone of the magnetic cell, which is twice as large as the crystal's primitive cell and folds its bands.", "HSE06 can hold up moments and open a false gap in a compound that is really a metal, as many with one d electron or a mixed valence are.", "The remaining notes are on the crystal's structure and ground state.", "r²SCAN+U can choose the wrong magnetic order, or give one to a crystal that really has none."], "caution": "The crystal's structure or ground state is in some doubt; see the notes after the results.", "values": {"band_gap_eV": 1.78, "gap_type": "direct", "least_direct_gap_eV": 1.78, "sizes_of_the_largest_moments_within_atomic_spheres_μB": {"Fe": 3.16, "O": 0.21}}, "structure": {"cell": {"a": 5.772, "b": 5.874, "c": 10.045, "alpha": 74.78, "beta": 89.45, "gamma": 60.61}, "sites": [["Ba", "2i", 0.1331, 0.7341, 0.3931], ["Ba", "2i", 0.2936, 0.4172, 0.8506], ["Y", "1a", 0, 0, 0], ["Fe", "1f", 0.5, 0, 0.5], ["Fe", "2i", 0.3938, 0.2045, 0.228], ["O", "2i", 0.177, 0.2074, 0.3784], ["O", "2i", 0.1942, 0.5941, 0.1536], ["O", "2i", 0.2052, 0.1207, 0.128], ["O", "2i", 0.3434, 0.8691, 0.8802], ["O", "2i", 0.3816, 0.2383, 0.6077], ["O", "2i", 0.3898, 0.7885, 0.6267]], "relaxed_in": "r²SCAN+U (U = 2.5 eV on Fe)", "starting_structure": "a guess, made by putting other elements into another crystal's structure, and relaxing or resizing it with learned potentials"}, "ground_state": {"method": "r²SCAN+U", "program": "dft", "energy_above_hull_meV_per_atom": 9, "band_gap_eV": 0.57, "magnetic_order": "antiferromagnetic"}, "notes_on_the_results": {"notes": ["The remaining notes are on the crystal's structure and ground state.", "The crystal's relaxation began in space group R-3m with 20 atoms in the primitive cell, and didn't keep that symmetry.", "In rougher runs, whose k-points may differ, another magnetic order lies only 1.7 meV per Fe above the one that is given, and has a gap in r²SCAN+U that is about 0.4 eV wider."]}, "run_times": {"this_property": ["HSE06 single point with band energies (40 atoms, 12 k-points, bands at 7 k-points, spin-polarised): 61 s on 32 vCPUs (Intel Xeon)."]}}